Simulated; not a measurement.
{"formula": "BaAuF6", "space_group": "C2/m", "property": "relaxed structure and formation energy", "method": {"name": "r²SCAN", "program": "our DFT code", "known_error": "On oxides and halides in our tests, it missed measured formation enthalpies by 0.07 eV per atom and volumes by 1% on average. Its competing phases and elements may have used any of our builds. Put on one zero, their energies agreed within 0.13 meV per atom in nine of ten, but about one magnetic run in fifty ended in another state."}, "notes": ["The values with spin–orbit coupling rest on a further run, with no atom moved and the spins started along c. All the others leave it out. In our tests on six compounds, our DFT code and VASP differed by 0.01 eV per atom on average in the coupling's effect on the formation energy.", "The hull is built from a list of measured and predicted phases of these elements, in the same method. Most of those were relaxed by a learned potential and then loosely by DFT, which in a few left the potential's cell as it was.", "In our tests the cohesive energies of 22 transition metals missed by 0.4 eV per atom on average, and a compound carries its elements' errors in proportion.", "A label such as F1 counts that element's sites, in the structure's order.", "The formation energy is relative to bcc Ba, fcc Au and F₂ molecules.", "Its gap is called direct or indirect in the zone of the magnetic cell, which is twice as large as the crystal's primitive cell and folds its bands.", "r²SCAN can choose the wrong magnetic order, or give one to a crystal that really has none."], "caution": "Some of these results are doubtful; see the notes after them.", "values": {"formation_energy_eV_per_atom": -2.224, "energy_above_hull_meV_per_atom": 113, "cohesive_energy_eV_per_atom": 3.57, "band_gap_eV": 1.29, "gap_is_direct": false, "least_direct_gap_eV": 1.33, "density_g_per_cm3": 5.41, "volume_Å3_per_atom": 17.19, "magnetic_order": "antiferromagnetic", "kind_of_order_is_decided_in_this_method": false, "net_moment_μB_per_formula_unit": 0.0, "formation_energy_with_spin_orbit_eV_per_atom": -2.248, "band_gap_with_spin_orbit_eV": 1.21, "dimensions_of_bonding": 3, "is_polar": false, "nearest_neighbours_Å": {"Au–F": 1.92, "Ba–F": 2.6}, "neighbours": {"Ba": "10 F (4 at 2.60, 2 at 2.72 and 4 at 3.35 Å)", "Au": "6 F (4 at 1.92 and 2 at 2.22 Å)", "F1": "1 Au at 2.22 Å and 3 Ba (1 at 2.72 and 2 at 3.35 Å)", "F2": "1 Au at 1.92 Å and 1 Ba at 2.60 Å"}, "lowest_mixture_of_other_formulas": [{"formula": "BaAuF7", "space_group": "P-1", "share_of_atoms": 0.562, "formation_energy_eV_per_atom": -2.17, "structure_is_from": "our own calculations"}, {"formula": "BaAu2F8", "space_group": "I-4", "share_of_atoms": 0.344, "formation_energy_eV_per_atom": -2.105, "structure_is_from": "the Materials Project"}, {"formula": "BaF2", "space_group": "Fm-3m", "share_of_atoms": 0.094, "formation_energy_eV_per_atom": -4.183, "structure_is_from": "the Materials Project"}], "energy_above_that_mixture_meV_per_atom": 113}, "structure": {"cell": {"a": 8.297, "b": 5.627, "c": 6.051, "beta": 103.25}, "sites": [["Ba", "2a", 0, 0, 0], ["Au", "2d", 0, 0.5, 0.5], ["F", "4i", 0.3349, 0, 0.1541], ["F", "8j", 0.1068, 0.2563, 0.3619]], "relaxed_in": "r²SCAN", "before_relaxation": {"source": "a calculated one from the Alexandria database", "space_group": "C2/m", "cell": {"a": 10.21, "b": 6.342, "c": 6.165, "beta": 121.05}, "sites": [["Ba", "2a", 0, 0, 0], ["Au", "2d", 0, 0.5, 0.5], ["F", "4i", 0.2851, 0, 0.1363], ["F", "8j", 0.077, 0.2793, 0.3678]]}}, "notes_on_the_results": {"notes": ["DFT reaches this structure both by itself and after a learned potential has taken the relaxation's first steps. No distortion of lower symmetry was looked for, except any that an order of spins or orbitals brings, so the crystal may be unstable against one.", "The lowest orders that were compared lie within 1 meV per magnetic atom of each other, so in this method the crystal would order only below about 10 K, if at all, unless other pairs of spins couple more strongly.", "The crystal's relaxation moved far from the starting structure.", "Through its 10 F, Ba shares edges with 6 Ba and 4 Au, and corners with 2 Au. Through its 6 F, Au shares edges with 4 Ba, and corners with 2 Ba.", "Another structure of this formula, one from OQMD in space group P-1, lies 90 meV per atom below the crystal. That structure has a formation energy of −2.314 eV per atom and 14.7 Å³ per atom, and is listed with 8 atoms in its primitive cell. On its own mesh of k-points, that structure's gap is 0.9 eV in r²SCAN (a full calculation may find another magnetic order, and a gap that differs by about 1 eV).", "The magnetic order is undecided, since the lowest states are too close to rank with confidence.", "The gap depends on the order: in r²SCAN and on the same k-points, another state, with a net moment of 1.0 μB per formula unit, has a gap that is 0.16 eV narrower.", "Without a U, the gap in r²SCAN of a compound with moments on an open d shell can be several times too narrow."]}, "run_times": {"relaxation_and_ground_state": ["The learned potential PET-MAD, first guess at the structure, which DFT may not use (8 atoms): 26 s on 4 vCPUs (AMD EPYC).", "Our DFT code, r²SCAN single point, 16 runs: from 4 s (8 atoms, 48 k-points, light settings) to 15 s (8 atoms, 128 k-points, spin-polarised, light settings) on 4 vCPUs (AMD EPYC), summing to 2.6 min.", "Our DFT code, r²SCAN single point, 5 runs (spin-polarised): from 6 s (16 atoms, 60 k-points, light settings) to 16 s (16 atoms, 144 k-points) on 16 vCPUs (AMD EPYC), summing to 52 s.", "Our DFT code, r²SCAN relaxation, 6 runs (spin-polarised): from 7 s (8 atoms, 75 k-points, 2 steps) to 19 s (16 atoms, 30 k-points, 15 steps) on 16 vCPUs, summing to 71 s.", "Our DFT code, r²SCAN relaxation (8 atoms, 48 k-points, spin-polarised, 6 steps): 19 s on 4 vCPUs (AMD EPYC).", "Our DFT code, r²SCAN single point with band energies, 2 runs (16 atoms, 144 k-points, spin-polarised): 25 s (bands at 82 k-points) and 25 s (bands at 69 k-points) on 16 vCPUs (AMD EPYC).", "Our DFT code, r²SCAN single point with band energies (16 atoms, 24 k-points, bands at 11 k-points, spin-polarised): 20 s on 4 vCPUs (AMD EPYC).", "Our DFT code, r²SCAN+SOC single point with band energies (16 atoms, 24 k-points, bands at 11 k-points): 18 s on 16 vCPUs (AMD EPYC).", "Together these used 66 vCPU-minutes."]}}